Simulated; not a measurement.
{"formula": "Ba3BiP", "space_group": "Pnma", "property": "relaxed structure and formation energy", "method": {"name": "r²SCAN+rVV10", "program": "dft", "known_error": "On compounds with a large volume per atom in our tests, it missed measured formation enthalpies by 0.06 eV per atom and volumes by 1.7% on average. Its competing phases and elements may have used one too. Put on one zero, their energies agreed within 0.13 meV per atom in nine of ten, but about one magnetic run in fifty ended in another state."}, "notes": ["A learned potential took the relaxation's first steps, and DFT finished it. No distortion of lower symmetry was looked for, except any that an order of spins or orbitals brings, so the crystal may be unstable against one.", "The values with spin–orbit coupling rest on a further run, with no atom moved. All the others leave it out.", "The hull is built from a list of measured and predicted phases of these elements, in the same method. Most of those were relaxed by a learned potential and then loosely by DFT, which in a few left the potential's cell as it was.", "Without spin–orbit coupling, which lowers free atoms of Tl, Pb, Bi and Po, the cohesive energy is too high.", "A label such as Ba1 counts that element's sites, in the structure's order.", "The formation energy is relative to bcc Ba, rhombohedral Bi and black P (measured enthalpies usually start from red P or else from white P, which lies higher)."], "caution": "Some of these results are doubtful; see the notes after them.", "structure": {"cell": {"a": 8.824, "b": 11.883, "c": 8.239}, "sites": [["Ba", "4c", 0.0473, 0.25, 0.1125], ["Ba", "8d", 0.1937, 0.0573, 0.6896], ["Bi", "4c", 0.427, 0.25, 0.9758], ["P", "4a", 0, 0, 0]], "relaxed_in": "r²SCAN+rVV10", "before_relaxation": {"source": "a guess, made by putting other elements into another crystal's structure, and relaxing or resizing it with learned potentials", "space_group": "Pnma", "cell": {"a": 8.789, "b": 11.941, "c": 8.349}, "sites": [["Ba", "4c", 0.0457, 0.25, 0.1092], ["Ba", "8d", 0.1933, 0.0552, 0.6907], ["Bi", "4c", 0.4348, 0.25, 0.9828], ["P", "4a", 0, 0, 0]]}}, "values": {"formation_energy_eV_per_atom": -1.223, "energy_above_hull_meV_per_atom": 0, "cohesive_energy_eV_per_atom": 3.78, "band_gap_eV": 0.98, "gap_is_direct": true, "least_direct_gap_eV": 0.98, "density_g_per_cm3": 5.01, "volume_Å3_per_atom": 43.19, "magnetic_order": "none", "formation_energy_with_spin_orbit_eV_per_atom": -1.217, "band_gap_with_spin_orbit_eV": 0.91, "least_direct_gap_with_spin_orbit_eV": 0.91, "dimensions_of_bonding": 3, "is_polar": false, "nearest_neighbours_Å": {"Ba–P": 3.14, "Ba–Bi": 3.53}, "neighbours": {"Ba1": "2 P at 3.14 Å (142° apart) and 2 Bi at 3.53 and 3.55 Å [BaP₂Bi₂, with angles of 92, 104, 126 and 142°]", "Ba2": "2 P at 3.15 and 3.19 Å (144° apart) and 3 Bi (1 at 3.55, 1 at 3.88 and 1 at 4.19 Å)", "Bi": "8 Ba at 3.53 to 4.19 Å [1 more Ba at 4.96 Å]", "P": "6 Ba (2 at 3.14, 2 at 3.15 and 2 at 3.19 Å) [PBa₆ octahedron, angles 87 to 93°]"}, "lowest_mixture_of_other_formulas": [{"formula": "Ba3Bi2", "space_group": "I-42d", "share_of_atoms": 0.5, "formation_energy_eV_per_atom": -1.177, "structure_is_by_analogy": true}, {"formula": "Ba3P2", "space_group": "I-42d", "share_of_atoms": 0.5, "formation_energy_eV_per_atom": -1.259, "structure_is_from": "the Materials Project"}], "energy_above_that_mixture_meV_per_atom": -5}, "notes_on_the_results": {"notes": ["Learned potentials relaxed some other structures of this formula and put them higher, and DFT didn't calculate them, so one may still be lower. The nearest are in space groups P2_1/c and Pm-3m, and are estimated to lie about 35 and 150 meV per atom higher.", "The relaxed crystal is itself among the listed phases, one built by analogy with a form of Ca₃BiP.", "No moments survive from a start with parallel spins.", "The band gap is direct, at Γ.", "Spin–orbit coupling narrows the gap in r²SCAN+rVV10 little, if at all. In our tests on such compounds of Pb, Bi or Po, that gap was typically 20 to 30% narrower than HSE06's, which may itself be too wide."]}, "run_times": {"relaxation_and_ground_state": ["The learned potential PET-MAD, first guess at the structure, which DFT may not use (20 atoms): 8 s on 4 vCPUs (Intel Xeon).", "r²SCAN+rVV10 single point (20 atoms, 18 k-points, spin-polarised): 15 s on 16 vCPUs (AMD EPYC).", "r²SCAN+rVV10 single point (20 atoms, 3×3×3 k-mesh): 23 s on 4 vCPUs (AMD EPYC).", "r²SCAN+rVV10 relaxation, 3 runs (20 atoms): from 15 s (54 k-points, 2 steps) to 22 s (24 k-points, 4 steps) on 16 vCPUs (AMD EPYC), summing to 58 s.", "r²SCAN+rVV10 single point with band energies, 2 runs (20 atoms, 36 k-points): 14 s (bands at 9 k-points) and 25 s (bands at 52 k-points) on 16 vCPUs (AMD EPYC).", "r²SCAN+rVV10+SOC single point with band energies (20 atoms, 3×3×3 k-mesh, bands at 9 k-points): 27 s on 16 vCPUs (AMD EPYC).", "Together these used 39 vCPU-minutes."]}}